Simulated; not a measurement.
{"material": "amorphous SiO₂/largely crystalline HfO₂ with an oxide layer of 50% Ba and 50% Mg", "family": "dipole layers between amorphous silica and largely crystalline hafnia", "design": {"dopant": "Ba", "codopant": "Mg", "share": 50}, "added_cations_1e14_per_cm2": {"Ba": 3.63, "Mg": 3.63}, "method": "Learned potentials made this structure. NEP89 quenched the two films, and PET-MAD relaxed them, and then, with every mass set to 25 u, melted the middle of the stack at 5000 K, held it at 3200 K for 4.5 ps, cooled it to 1400 K in 9 ps and then to 100 K, and relaxed it. r²SCAN at 500 eV (PAW, Γ point, dipole correction) then relaxed it for up to 12 steps, towards 0.12 eV/Å. Atoms tagged 0 stayed where the potentials put them, and those tagged 2 moved as one body. The undoped stacks' and crystalline oxides' values were calculated beforehand in the DFT code, with the same PAW files. A threshold shift is the vacuum step of a blank, which is the same stack with a layer of HfO₂, less this stack's.", "check_against_measurements": "This method missed its check: for six elements, differences between mean shifts were 0.32 V off, where 0.25 was allowed and predicting no change gives 0.44. That supports a large change's direction, and not its size. The other quantities are unchecked. No measured shift was compared for Ba.", "limits": "There is no silicon channel, gate metal or fixed charge, and the layer was put at the interface by hand. The potentials have no explicit long-range electrostatics. PET-MAD's energies favour large dipoles more than r²SCAN's do, so it probably exaggerates differences between layers. The slab's free faces can set its gap. The melt's height is fixed by an assumed volume for each oxide, which the added thickness mostly repeats.", "note": "This is one small glass. Its step scatters from glass to glass by 0.6 to 1.2 V, depending on the layer, so only the mean of many is a prediction. A state's shares are as the DFT code divides it among the atoms, and another division would give other shares.", "zero_of_the_shifts": "The blank only adds HfO₂ to HfO₂, which should shift nothing, yet its vacuum step lies 0.26 ± 0.05 V from that of the stack with no layer, for an unknown cause. So the zero of these shifts is unsure by about that much, and those from the blank were mostly more negative than the measured ones.", "threshold_shift_of_all_cells_V": {"mean": -0.983, "standard_error": 0.074, "cells": 128, "mean_from_the_stack_with_no_layer": -0.718}, "r2SCAN": {"vacuum_step_hafnia_less_silica_eV": 0.111, "slab_gap_eV": 3.773, "highest_filled_state_shares": {"O": 0.96, "Si": 0.0, "Hf": 0.04, "Mg": 0.0, "Ba": 0.0}, "lowest_empty_state_shares": {"O": 0.65, "Si": 0.11, "Hf": 0.03, "Mg": 0.06, "Ba": 0.14}, "threshold_shift_V": -2.11, "largest_force_left_eV_per_angstrom": 0.101, "dopants": {"Ba": {"effective_coordination_number": 5.31, "oxygen_bond_angstrom": 2.709, "share_of_its_oxygens_on_Si": 0.63, "share_of_its_oxygens_on_Hf": 0.37}, "Mg": {"effective_coordination_number": 3.95, "oxygen_bond_angstrom": 1.968, "share_of_its_oxygens_on_Si": 0.53, "share_of_its_oxygens_on_Hf": 0.47}}, "Si_O_Si_bridges": 41, "oxygens_on_one_Si": 14, "O_O_bonds": 0}, "HSE06_on_that_structure": {"vacuum_step_hafnia_less_silica_eV": 0.021, "slab_gap_eV": 4.743}, "structure_from_the_learned_potentials": {"cell_angstrom": [10.5, 10.5, 29.0], "elements": "O O O O Si O O Si O O O Si O O Si O O Si O O O O O O O O O O Si O Si O Si O O Si O Si O O O O Si O Si O O Si O O Si Si Si O O Si O O O O O Si Si O Si Si O Si Si Si O O O O O O O O O O O Hf Hf O Hf Hf O O O O O O O O O O O O O Hf O Hf O Hf O O O Hf O O O O Hf O O O O O Hf O Hf O Hf Hf Hf Hf Hf Hf Hf Hf O O O Hf Hf O O Hf O O O Hf O Hf Mg Mg Ba O Mg O Mg Ba O O O O O O Ba Ba", "tags": "1011110101001111001100110100100110001000100101010101011100000001010010011121111122212121112221212222221212111222111122121121111121221222222211121111111111111111", "positions_angstrom": [[1.1, 2.006, 9.832], [8.316, 8.392, 5.446], [4.033, 3.646, 11.668], [0.701, 10.284, 12.201], [1.508, 0.667, 13.344], [3.434, 2.428, 18.558], [6.318, 6.711, 5.267], [4.011, 1.986, 11.848], [1.421, 1.264, 5.521], [6.594, 0.414, 10.087], [6.534, 1.057, 5.946], [5.37, 5.598, 5.959], [4.772, 9.069, 10.302], [4.406, 5.045, 9.515], [9.076, 7.486, 10.929], [9.228, 1.315, 10.776], [9.181, 1.003, 5.587], [1.27, 0.757, 8.818], [8.492, 7.353, 12.369], [0.046, 3.488, 11.858], [0.269, 9.429, 5.722], [5.67, 9.144, 5.754], [4.164, 5.199, 18.166], [3.222, 7.363, 9.184], [2.613, 5.385, 7.562], [6.293, 4.989, 11.514], [7.86, 4.992, 8.123], [8.038, 2.604, 7.304], [4.779, 5.061, 11.119], [3.978, 0.631, 5.722], [2.709, 4.539, 6.178], [9.117, 6.11, 10.09], [3.736, 7.884, 10.631], [3.137, 3.019, 6.475], [5.168, 0.045, 8.019], [8.206, 8.943, 8.346], [1.345, 9.873, 9.623], [0.126, 0.5, 6.104], [1.202, 4.577, 5.585], [2.591, 0.856, 7.891], [2.536, 1.758, 12.548], [9.595, 8.329, 7.767], [6.825, 8.054, 6.028], [4.149, 6.575, 11.558], [2.78, 1.459, 6.39], [4.15, 1.216, 10.38], [8.992, 4.563, 5.784], [3.006, 4.004, 18.45], [10.44, 6.802, 5.793], [5.138, 1.381, 12.815], [10.389, 5.257, 6.266], [1.142, 9.224, 11.07], [3.793, 6.082, 8.402], [0.109, 8.019, 10.985], [9.39, 3.524, 9.625], [6.678, 1.13, 13.54], [3.939, 5.173, 5.29], [8.042, 10.459, 7.78], [7.034, 8.044, 7.657], [0.086, 0.824, 7.717], [4.993, 6.322, 7.359], [9.786, 8.22, 6.152], [7.77, 4.099, 6.773], [8.31, 8.698, 9.975], [9.235, 4.966, 8.993], [5.128, 0.045, 9.67], [6.305, 4.276, 6.115], [5.329, 0.082, 6.396], [10.252, 2.517, 10.633], [7.97, 1.132, 6.669], [10.423, 5.112, 7.901], [2.552, 8.544, 11.53], [1.75, 7.119, 19.296], [4.587, 6.99, 20.036], [5.769, 7.055, 23.679], [10.243, 1.849, 18.227], [5.383, 3.491, 19.8], [6.466, 0.557, 15.05], [6.832, 10.061, 18.451], [1.853, 4.175, 17.334], [8.531, 1.804, 21.917], [1.811, 8.801, 23.305], [4.398, 0.052, 22.206], [1.806, 9.906, 18.88], [9.645, 3.554, 22.206], [8.407, 7.012, 17.554], [5.81, 5.298, 21.723], [9.698, 3.845, 19.978], [7.366, 4.982, 18.11], [9.451, 6.556, 15.743], [8.211, 7.05, 23.731], [2.959, 0.052, 23.73], [3.282, 5.302, 21.918], [4.759, 0.065, 20.054], [0.518, 7.054, 23.677], [7.242, 8.13, 16.356], [5.769, 3.551, 23.681], [0.561, 8.8, 21.72], [2.959, 3.551, 23.733], [1.811, 5.301, 23.305], [8.21, 0.051, 23.729], [7.063, 8.8, 23.306], [9.734, 3.63, 16.232], [1.811, 1.799, 23.305], [9.848, 7.004, 20.175], [0.559, 5.302, 21.719], [9.697, 10.36, 20.03], [0.341, 8.727, 19.61], [4.797, 0.768, 17.197], [3.282, 1.803, 21.917], [8.533, 8.801, 21.916], [8.531, 5.303, 21.915], [8.757, 0.287, 18.22], [2.235, 10.112, 14.264], [7.522, 2.042, 18.422], [4.372, 9.077, 15.392], [8.21, 3.553, 23.733], [5.809, 1.794, 21.723], [5.892, 9.69, 16.395], [0.559, 1.793, 21.721], [5.904, 5.373, 19.516], [7.057, 7.236, 19.202], [7.062, 1.8, 23.307], [5.751, 8.737, 19.607], [3.265, 7.091, 18.072], [0.554, 5.372, 19.701], [8.897, 3.582, 18.133], [0.558, 5.326, 16.118], [4.396, 3.553, 22.209], [5.472, 1.561, 18.913], [2.959, 7.051, 23.731], [5.81, 8.799, 21.723], [9.502, 8.648, 18.05], [9.648, 0.052, 22.204], [7.062, 5.301, 23.307], [3.282, 8.802, 21.916], [0.519, 3.554, 23.675], [4.397, 7.054, 22.206], [5.769, 0.053, 23.679], [0.518, 0.052, 23.677], [9.167, 0.324, 16.333], [1.662, 1.296, 18.5], [1.171, 4.998, 14.286], [9.648, 7.052, 22.204], [10.46, 1.756, 15.968], [1.286, 3.398, 13.261], [8.486, 4.772, 13.459], [2.245, 4.275, 19.835], [8.075, 10.37, 11.118], [4.643, 8.505, 17.931], [3.275, 0.184, 15.852], [6.998, 2.845, 10.352], [7.39, 2.542, 13.274], [2.133, 6.811, 16.483], [0.562, 1.725, 14.084], [9.964, 5.533, 17.998], [1.778, 1.139, 16.617], [7.447, 10.373, 12.863], [8.958, 8.997, 14.509], [2.929, 7.548, 14.13]]}, "structure_after_r2SCAN": {"cell_angstrom": [10.5, 10.5, 29.0], "elements": "O O O O Si O O Si O O O Si O O Si O O Si O O O O O O O O O O Si O Si O Si O O Si O Si O O O O Si O Si O O Si O O Si Si Si O O Si O O O O O Si Si O Si Si O Si Si Si O O O O O O O O O O O Hf Hf O Hf Hf O O O O O O O O O O O O O Hf O Hf O Hf O O O Hf O O O O Hf O O O O O Hf O Hf O Hf Hf Hf Hf Hf Hf Hf Hf O O O Hf Hf O O Hf O O O Hf O Hf Mg Mg Ba O Mg O Mg Ba O O O O O O Ba Ba", "tags": "1011110101001111001100110100100110001000100101010101011100000001010010011121111122212121112221212222221212111222111122121121111121221222222211121111111111111111", "positions_angstrom": [[1.126, 2.029, 9.806], [8.316, 8.392, 5.446], [4.086, 3.668, 11.658], [0.749, 10.324, 12.236], [1.558, 0.714, 13.376], [3.524, 2.575, 18.571], [6.318, 6.711, 5.267], [4.056, 2.012, 11.845], [1.421, 1.264, 5.521], [6.629, 0.442, 10.074], [6.534, 1.057, 5.946], [5.37, 5.598, 5.959], [4.788, 9.09, 10.284], [4.409, 5.067, 9.519], [9.079, 7.493, 10.941], [9.299, 1.305, 10.79], [9.181, 1.003, 5.587], [1.27, 0.757, 8.818], [8.486, 7.382, 12.382], [0.092, 3.506, 11.845], [0.269, 9.429, 5.722], [5.67, 9.144, 5.754], [4.265, 5.337, 18.114], [3.228, 7.382, 9.163], [2.613, 5.385, 7.562], [6.298, 5.093, 11.535], [7.86, 4.992, 8.123], [8.038, 2.604, 7.304], [4.791, 5.109, 11.116], [3.978, 0.631, 5.722], [2.709, 4.539, 6.178], [9.146, 6.13, 10.081], [3.74, 7.915, 10.607], [3.137, 3.019, 6.475], [5.168, 0.045, 8.019], [8.206, 8.943, 8.346], [1.317, 9.883, 9.634], [0.126, 0.5, 6.104], [1.202, 4.577, 5.585], [2.591, 0.856, 7.891], [2.598, 1.778, 12.565], [9.595, 8.329, 7.767], [6.825, 8.054, 6.028], [4.134, 6.611, 11.542], [2.78, 1.459, 6.39], [4.174, 1.227, 10.387], [8.992, 4.563, 5.784], [3.099, 4.148, 18.376], [10.44, 6.802, 5.793], [5.223, 1.443, 12.788], [10.389, 5.257, 6.266], [1.148, 9.256, 11.099], [3.793, 6.082, 8.402], [0.1, 8.062, 11.026], [9.39, 3.528, 9.635], [6.737, 1.198, 13.574], [3.939, 5.173, 5.29], [8.042, 10.459, 7.78], [7.034, 8.044, 7.657], [0.086, 0.824, 7.717], [4.993, 6.322, 7.359], [9.786, 8.22, 6.152], [7.77, 4.099, 6.773], [8.315, 8.697, 9.972], [9.235, 4.966, 8.993], [5.16, 0.073, 9.669], [6.305, 4.276, 6.115], [5.329, 0.082, 6.396], [10.29, 2.535, 10.626], [7.97, 1.132, 6.669], [10.423, 5.112, 7.901], [2.568, 8.579, 11.516], [1.799, 7.302, 19.288], [4.638, 7.127, 20.041], [5.85, 7.212, 23.701], [10.292, 2.005, 18.231], [5.457, 3.645, 19.82], [6.521, 0.622, 15.068], [6.888, 10.208, 18.486], [1.987, 4.228, 17.209], [8.613, 1.96, 21.939], [1.893, 8.957, 23.328], [4.479, 0.208, 22.228], [1.861, 10.112, 18.934], [9.727, 3.71, 22.228], [8.489, 7.146, 17.637], [5.891, 5.455, 21.745], [9.776, 4.004, 19.991], [7.459, 5.141, 18.147], [9.515, 6.68, 15.758], [8.292, 7.206, 23.754], [3.041, 0.208, 23.752], [3.364, 5.458, 21.94], [4.819, 0.215, 20.072], [0.6, 7.21, 23.7], [7.3, 8.232, 16.422], [5.85, 3.708, 23.703], [0.643, 8.956, 21.742], [3.041, 3.708, 23.755], [1.892, 5.458, 23.327], [8.292, 0.207, 23.752], [7.145, 8.957, 23.329], [9.774, 3.763, 16.225], [1.893, 1.956, 23.328], [9.894, 7.168, 20.176], [0.641, 5.458, 21.741], [9.759, 10.53, 20.049], [0.412, 8.899, 19.64], [4.854, 0.89, 17.216], [3.364, 1.959, 21.939], [8.615, 8.957, 21.938], [8.612, 5.459, 21.938], [8.814, 0.432, 18.246], [2.274, 10.164, 14.31], [7.584, 2.196, 18.432], [4.433, 9.172, 15.431], [8.292, 3.709, 23.755], [5.891, 1.95, 21.746], [5.941, 9.792, 16.455], [0.64, 1.949, 21.744], [5.974, 5.518, 19.54], [7.11, 7.395, 19.232], [7.144, 1.956, 23.33], [5.798, 8.891, 19.642], [3.338, 7.221, 18.106], [0.612, 5.553, 19.742], [8.973, 3.717, 18.157], [0.641, 5.452, 16.128], [4.478, 3.709, 22.232], [5.53, 1.705, 18.934], [3.041, 7.208, 23.753], [5.892, 8.956, 21.745], [9.573, 8.806, 18.08], [9.729, 0.209, 22.226], [7.144, 5.458, 23.33], [3.364, 8.958, 21.938], [0.601, 3.71, 23.697], [4.479, 7.21, 22.229], [5.851, 0.209, 23.701], [0.6, 0.208, 23.7], [9.21, 0.449, 16.355], [1.718, 1.486, 18.527], [1.145, 5.098, 14.254], [9.729, 7.209, 22.226], [10.513, 1.877, 16.0], [1.308, 3.463, 13.276], [8.587, 4.89, 13.643], [2.33, 4.501, 19.738], [8.111, 10.372, 11.108], [4.679, 8.662, 17.962], [3.298, 0.248, 15.93], [7.064, 2.86, 10.658], [7.432, 2.63, 13.337], [2.213, 6.913, 16.496], [0.619, 1.786, 14.104], [10.077, 5.659, 18.0], [1.827, 1.252, 16.657], [7.524, 10.477, 12.862], [9.01, 9.102, 14.569], [3.061, 7.62, 14.147]]}, "run_times": ["melt and quench of 2 cells with the learned potential PET-MAD, 64 runs (160 atoms): 2,010 to 4,848 s each on 4 vCPUs (AMD EPYC, Intel Xeon).", "r²SCAN relaxation, 128 runs (160 atoms): 110 to 1,041 s each on 16 vCPUs (AMD EPYC, Intel Xeon).", "HSE06 single point, 4 runs (160 atoms): 398 to 559 s each on 16 vCPUs (AMD EPYC)."]}